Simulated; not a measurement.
{"formula": "Ca4Al6WO16", "space_group": "I-43m", "property": "relaxed structure and ground state", "method": {"name": "LDA", "program": "dft", "in_general": "The crystal is relaxed with density functional theory in a plane-wave PAW code, using LDA, the local density approximation, with spin. DFT starts from a learned potential's guess (PET-MAD or PET-OMat) where that lies near the starting structure, and from the starting structure too where the guess goes far. A few collinear magnetic orders are tried wherever a moment survives, and the relaxation keeps the starting symmetry unless such an order lowers it. All this is at 0 K, for perfectly ordered crystals, without zero-point energy, spin–orbit coupling, a Hubbard U or long-range dispersion forces.", "caveats": ["Its PAW files were made for PBE, and in tests two programs' LDA formation energies typically differed by 0.01 eV per atom, and by 0.02 in oxides."]}, "structure": {"cell": {"a": 9.263}, "sites": [["Ca", "8c", 0.2497, 0.2497, 0.2497], ["Al", "12d", 0.25, 0.5, 0], ["W", "2a", 0, 0, 0], ["O", "8c", 0.1104, 0.1104, 0.1104], ["O", "24g", 0.1542, 0.1542, 0.5457]], "relaxed_in": "LDA", "starting_structure": "a calculated one from the Materials Project", "before_relaxation": {"space_group": "I-43m", "cell": {"a": 9.46}, "sites": [["Ca", "8c", 0.249, 0.249, 0.249], ["Al", "12d", 0.25, 0.5, 0], ["W", "2a", 0, 0, 0], ["O", "8c", 0.1104, 0.1104, 0.1104], ["O", "24g", 0.1534, 0.1534, 0.5437]]}}, "values": {"volume_Å3_per_atom": 14.72, "density_g_per_cm3": 3.18, "formation_energy_eV_per_atom": -3.215, "band_gap_eV": 3.93, "least_direct_gap_eV": 3.93, "magnetic_order": "none"}, "notes_on_the_results": {"notes": ["Relaxed Ca₄Al₆WO₁₆: space group I-43m, 27 atoms in the primitive cell, 14.72 Å³ per atom, 3.18 g/cm³", "Neighbours: Ca has 7 O (1 at 2.23, 3 at 2.27 and 3 at 3.01 Å). Al has 4 O at 1.73 Å [AlO₄ tetrahedron, angles 105 to 118°]. W has 4 O at 1.77 Å [WO₄ tetrahedron]. O1 has 1 W at 1.77 Å and 1 Ca at 2.23 Å. O2 has 2 Al at 1.73 Å (142° apart) and 2 Ca at 2.27 and 3.01 Å. The shortest Ca–Al distance is 3.27 Å and Al–Al 3.27 Å.", "Formation energy: −3.215 eV per atom, from fcc Ca (space group Fm-3m), fcc Al (space group Fm-3m), bcc W (space group Im-3m) and O₂ molecules.", "Magnetism: no moments survive from a start with parallel spins.", "Band gap (LDA): 3.93 eV, direct, at Γ."]}, "run_times": {"this_calculation": ["The learned potential PET-MAD, first guess at the structure, which DFT may not use (27 atoms): 17 s on 4 vCPUs (AMD EPYC).", "LDA single point, 2 runs (27 atoms): 14 s (5×5×5 k-mesh) and 20 s (3×3×3 k-mesh, spin-polarised) on 4 vCPUs (AMD EPYC).", "LDA relaxation (27 atoms, 3×3×3 k-mesh, 5 steps): 13 s on 4 vCPUs (AMD EPYC).", "LDA single point with band energies, 2 runs (27 atoms, 3×3×3 k-mesh): 9 s (bands at 2 k-points) and 29 s (bands at 22 k-points) on 4 vCPUs (AMD EPYC).", "Together these used 6.8 vCPU-minutes."]}}